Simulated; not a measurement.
{"formula": "Zr3Co8Cu", "space_group": "R3m", "property": "orbital make-up of the electronic states", "method": {"name": "r²SCAN, with Löwdin's projections of the states", "program": "our DFT code", "known_error": "In our tests on 61 crystals, our DFT code and VASP agreed within 0.05 eV on a centre and 1 point on a share nine times in ten, but another choice of orbitals often changes a share by 10 to 60% of itself, and typically moves a centre by 0.1 eV, or by 0.3 for an early metal's d and 0.7 for a metal's p."}, "notes": ["Our DFT code projects the states on free atoms' orbitals, made orthogonal by Löwdin's method, and our own script averages over energy, so counts and shares are approximate.", "A shell's centre is the mean energy of the middle 80% of its filled states, over all its element's atoms, and its marks are the means around their 10% and 90% points. Its count includes its share of the bonds, so a formally empty shell has one too.", "Energies are from the Fermi level, and states are counted down to −12 eV, or −17 for Zr 4d. A shell may have gaps between its marks, so its centre is a mean and needn't be a level. Weight in a distant band can pull a mark far out, and the centre too.", "Densities of states are of both spins, and are converged to about 5%, except beside narrow peaks and in dips. Those at the Fermi level are averaged over about 0.1 eV, so beside a steep edge they take in its tail.", "The rest of the states lies in shells that aren't named, such as most elements' outer s, or in no orbital, as between the atoms. Most metals' empty p shells aren't projected on, so their neighbours' counts and shares take in part of that weight.", "The remaining notes are on the crystal's structure and ground state.", "r²SCAN puts the magnetic metals Cr, Fe and Co too low in energy beside many of their compounds, so one that has been made can seem unstable, most of all where that element is among its competing phases.", "r²SCAN can give a metal moments that are too large, or that the real one lacks, and can choose the wrong order."], "values": {"filled_shells": {"Zr 4d": {"electrons_per_atom": 3.2, "centre_eV": -2.69, "lower_mark_eV": -4.9, "upper_mark_eV": -0.6}, "Co 3d": {"electrons_per_atom": 7.8, "centre_eV": -2.58, "lower_mark_eV": -4.3, "upper_mark_eV": -0.8}, "Cu 3d": {"electrons_per_atom": 9.7, "centre_eV": -2.97, "lower_mark_eV": -4.0, "upper_mark_eV": -1.8}}, "states_at_the_fermi_level_per_eV_per_atom": 0.97, "mean_states_per_eV_per_atom_in_ranges_from_the_fermi_level": {"−1.5 to 0 eV": 0.92, "−0.3 to 0 eV": 0.94, "0 to 0.3 eV": 0.91, "0 to 1.5 eV": 1.03}, "shares_at_the_fermi_level_percent": {"Co 3d": 72, "Zr 4d": 16, "Cu 3d": 1, "the rest": 11}, "states_at_the_fermi_level_per_eV_per_atom_of_its_element": {"Zr 4d": 0.62, "Co 3d": 1.05, "Cu 3d": 0.13}}, "structure": {"cell": {"a": 4.844, "c": 23.674}, "sites": [["Zr", "3a", 0, 0, 0], ["Zr", "3a", 0, 0, 0.1294], ["Zr", "3a", 0, 0, 0.5156], ["Co", "3a", 0, 0, 0.3173], ["Co", "3a", 0, 0, 0.8176], ["Co", "9b", 0.1667, 0.8333, 0.4001], ["Co", "9b", 0.1648, 0.8352, 0.9021], ["Cu", "3a", 0, 0, 0.6353]], "relaxed_in": "r²SCAN", "starting_structure": "a calculated one from the Alexandria database"}, "ground_state": {"method": "r²SCAN", "program": "our DFT code", "energy_above_hull_meV_per_atom": 47, "magnetic_order": "ferromagnetic"}, "notes_on_the_results": {"notes": ["Within 1.5 eV of the Fermi level the density of states, per eV and atom and averaged over about 0.1 eV, is highest (1.44) at +1.00 eV. Within 1.5 eV of the Fermi level it is lowest (0.60) at +0.35 eV."]}, "run_times": {"this_property": ["Our DFT code, r²SCAN single point with density of states (12 atoms, 9×9×9 k-mesh, 16×16×16 k-mesh for the density of states, spin-polarised): 3.4 min on 16 vCPUs (AMD EPYC)."]}}